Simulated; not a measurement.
{"formula": "Sr4Se3S", "space_group": "R-3m", "property": "point defect", "of": {"defect": "F on S's site"}, "method": {"name": "r²SCAN+rVV10 supercell at one k-point, searched from several starting structures in PBEsol, corrected for its size, and set against HSE06's band edges", "program": "VASP 6.6.1, with our DFT code for the band edges and the permittivity, and pydefect 0.10.1 for the correction"}, "notes": ["Charges from +1 to −1 were calculated, in a supercell of 56 atoms whose images lie 11.6 Å apart. There, at one mean-value k-point, away from Γ, VASP relaxed twelve defect structures with PBEsol, and then, with r²SCAN+rVV10, the best at each charge that the defect held. A relaxation stops, often at its first step in the second functional, once it is predicted to gain under 4 meV more in the first or 8 meV in the second, and that gain is counted. One that runs out of steps may have up to 50 meV left. The size correction (after Kumagai and Oba) uses a static permittivity of 10.2.", "The remaining notes are on the crystal's structure and ground state.", "The gap in r²SCAN+rVV10 is typically 20 to 30% too narrow, by our tests."], "caution": "Some of these results are doubtful; see the notes after them.", "values": {"host_band_gap_eV": 3.09, "stable_charges": [1, 0], "further_charges_may_be_stable": true, "transition_levels": [{"charges": "+1/0", "above_valence_band_eV": null, "below_conduction_band_eV": null}], "formation_energy_with_fermi_level_at_valence_band_top_eV": {"+1": -1.69, "0": null, "-1": 4.5}, "formation_energy_with_fermi_level_in_mid_gap_eV": -0.14, "growth_for_these_energies": {"favours_the_defect": "most", "chemical_potentials_from_elements_at_0_K_eV": {"F": -6.42, "S": -4.98}, "in_equilibrium_with": ["elemental Sr", "solid SrS from the Materials Project", "solid SrF₂ from the Materials Project"]}}, "structure": {"cell": {"a": 4.373, "c": 42.869}, "sites": [["Sr", "6c", 0, 0, 0.127], ["Sr", "6c", 0, 0, 0.3757], ["Se", "3a", 0, 0, 0], ["Se", "6c", 0, 0, 0.2486], ["S", "3b", 0, 0, 0.5]], "relaxed_in": "r²SCAN+rVV10", "starting_structure": "a calculated one from the Materials Project"}, "ground_state": {"method": "r²SCAN+rVV10", "program": "our DFT code", "energy_above_hull_meV_per_atom": 4, "magnetic_order": "none"}, "notes_on_the_results": {"notes": ["Aligned by the mean electrostatic potential, HSE06's valence-band top lies 0.33 eV below r²SCAN+rVV10's, and its conduction-band bottom 0.19 eV above r²SCAN+rVV10's, whose gap is 2.57 eV with the supercell's settings. Unless it is said below, a deep level stays put while those edges move, so its depth changes by that edge's shift.", "The level (+1/0) isn't settled: at a charge of 0, the search for a trapped electron found only one that has at most a quarter of its orbital on any one atom, and whose depth this method can't give. Such a carrier can still be a small polaron that one atom shares with its neighbours. By r²SCAN or r²SCAN+rVV10, with the self-interaction taken out, most that we examined had over two thirds of their orbital on seven atoms. It isn't known whether the defect can turn negative.", "At a charge of +1, it has 3 Sr at 2.54 to 2.62 Å, where S had 6 Sr at 3.04 Å (of which 3 Sr are now 3.76 to 3.85 Å away), and lies 0.8 Å off the site.", "At a charge of −1 it or the atoms near it can rearrange, but the best such structure that was found misses being stable by 0.05 eV where it comes nearest: it has 4 Sr at 2.40 to 2.71 Å, where S had 6 Sr at 3.04 Å (of which 3 Sr are now 4.86 to 4.95 Å away), and lies 2.4 Å off the site.", "These energies put the crystal 4 meV per atom above its competing phases of other formulas, which is within the functional's error, so it is taken as level with them, which narrows the chemical potentials' range or fixes them.", "These further numbers aren't settled. A state at a charge of 0 isn't counted, since a carrier might trap itself more deeply. If it is counted, then by r²SCAN+rVV10's own states, at +1, 0 and −1, (+1/0) lies 0.34 eV below the conduction-band bottom. At a charge of 0 the search for a trapped electron found one that is bound by 0.47 eV, but only 18% of it lies on its leading atom. The distortion that traps the electron costs 0.72 eV, so that its light would peak at 1.91 eV.", "These numbers aren't settled, and are only for information. With the Fermi level at the valence-band top, the formation energy came out at 1.36 eV or less at a charge of 0. A bound isn't a run's energy, but that of the next charge with a weakly bound carrier added.", "F₂ is taken as no richer than at 1000 K and 1 bar, and all else is at 0 K. With the Fermi level less than 1.69 eV above the valence-band top its energy is below zero, so it would form until it had pushed the Fermi level back.", "Only the nearest neighbours are listed, so longer bonds may be left out. HSE06 often makes so wide a gap too narrow, by a few tenths of an eV or, in the widest, by over 2 eV, so levels may lie further from one edge or both than is given, and one just inside the true gap may be missed. The edges' error also passes into the formation energies of charged states, and of those with a shallow or localised carrier."], "on_the_method": {"known_error": "Twenty donors' levels were 0.15 eV from measured ones on average, but the seven deeper than 0.1 eV were 0.4 off and the worst 1.4; formation energies were 0.5 eV off for Schottky and Frenkel pairs, nearly all in halides, and a like calculation of neutral oxygen vacancies was 0.8 eV off."}}, "run_times": {"this_property": ["Our DFT code, r²SCAN single point, 2 runs (8 atoms): 5 s (49 k-points) and 12 s (196 k-points) on 4 vCPUs (AMD EPYC).", "Our DFT code, r²SCAN single point with band energies, 2 runs (8 atoms, 49 k-points): 9 s (bands at 9 k-points) and 11 s (bands at 41 k-points) on 4 vCPUs (AMD EPYC).", "Our DFT code, HSE06 single point with band energies (8 atoms, 49 k-points, bands at 1 k-point): 26 s on 16 vCPUs (AMD EPYC).", "Our DFT code, r²SCAN single point with band energies (8 atoms, 100 k-points, bands at 4 k-points): 16 s on 4 vCPUs (Intel Xeon).", "Our DFT code, r²SCAN DFPT Γ-point phonons, permittivity and Born charges with their ground state (8 atoms, 49 k-points, further k-points of its own for the field's response): 14 s on 16 vCPUs (AMD EPYC).", "pydefect, finite-size charge corrections, 14 runs: 2 to 4 s each on 4 vCPUs, summing to 37 s.", "Its runs, timed or not, include those on the perfect crystal, and any on an element, but not those behind its hull of competing phases."]}}